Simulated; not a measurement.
{"formula": "SrLaAgS3", "space_group": "Cmcm", "property": "spin–orbit splittings at the band edges", "method": {"name": "r²SCAN with spin–orbit coupling", "program": "dft", "known_error": "In our tests on 11 semiconductors with no atom heavier than tellurium, r²SCAN's split-off energies were typically 5% under the measured ones (in Carrier and Wei, arXiv:cond-mat/0403409), while its gaps are usually too narrow, and its spin splittings have had only one test against measurement (Sakano et al., arXiv:1205.3005)."}, "notes": ["The bands, and so the gap, were made self-consistent with spin–orbit coupling, with no atom moved.", "The crystal has an inversion, which with time reversal keeps every level twofold, so no band's spins are split.", "Coordinates of k are in the reciprocal axes of the conventional cell.", "The remaining notes are on the crystal's structure and ground state.", "r²SCAN+rVV10 puts Cu's and Ag's filled d levels too high, so such a compound's gap is typically 0.6 to 1.1 eV too narrow, and can close."], "structure": {"cell": {"a": 4.14, "b": 13.256, "c": 10.737}, "sites": [["Ag", "4c", 0, 0.4768, 0.25], ["Sr", "4c", 0, 0.7522, 0.25], ["La", "4a", 0, 0, 0], ["S", "4c", 0, 0.0903, 0.25], ["S", "8f", 0, 0.3571, 0.0689]], "relaxed_in": "r²SCAN+rVV10", "starting_structure": "a calculated one from the Open Quantum Materials Database"}, "values": {"r²SCAN_gap_without_the_coupling_eV": 2.26, "r²SCAN_gap_with_the_coupling_eV": 2.25, "valence_top_at": "Γ", "conduction_bottom_at": "zone-boundary point k = (0, 1, 0)", "valence_spin_splitting_meV": 0, "valence_spin_splitting_coefficient_α_eV_Å": 0, "conduction_spin_splitting_meV": 0, "conduction_spin_splitting_coefficient_α_eV_Å": 0}, "ground_state": {"method": "r²SCAN+rVV10", "program": "dft", "energy_above_hull_meV_per_atom": 44, "magnetic_order": "none"}, "notes_on_the_results": {"notes": ["Without the coupling, the valence edge at Γ has three levels within 44 meV. With it, the second pair of levels there lies 30 meV lower than the first, and the third 50 meV lower. The closest fit to one threefold level has a split-off energy of 22 meV. That doesn't count as a value, since unrelated levels can fit so small an energy by chance.", "Without the coupling, the conduction edge isn't a threefold level that lies clear of the other bands, so it gets no split-off energy."]}, "run_times": {"this_property": ["r²SCAN single point, 2 runs (12 atoms): 9 s (48 k-points) and 17 s (144 k-points) on 4 vCPUs (AMD EPYC).", "r²SCAN single point with band energies, 2 runs (12 atoms, 48 k-points): 13 s (bands at 16 k-points) and 21 s (bands at 50 k-points) on 4 vCPUs (AMD EPYC).", "r²SCAN+SOC single point with band energies (12 atoms, 48 k-points, with a search for the band edges over many further k-points): 18 s on 16 vCPUs (AMD EPYC).", "Together these used 8.8 vCPU-minutes."]}}